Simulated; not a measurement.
{"formula": "Fr3MnBr5", "space_group": "I4/mcm", "property": "magnetocrystalline anisotropy and orbital moments", "method": {"name": "r²SCAN with spin–orbit coupling, in the projected form, by second variation", "program": "dft", "known_error": "On insulators with first-row d³ or high-spin d⁵ ions in our tests, it missed the measured anisotropy by up to 0.35 meV per magnetic atom. On eight of those in the DFT code, second variation missed by up to 0.13 meV, which was half of that crystal's measured value, and gave the wrong sign for one with a tiny anisotropy. r²SCAN has no unique form for spins that can tilt. On 60 random magnets with small cells, in the DFT code but with older PAW data and coarser k-meshes, the spin–orbit part in its multicollinear form, which we trust less, differed from the projected form's by a median of 21%, and had the other sign for 6. In the projected form, second variation came within 10% of self-consistent runs for 56 of the 58 of those that had both."}, "notes": ["These values belong to the calculated collinear order, which may well not be the real one, and another order would have others.", "The anisotropy is for 0 K, and includes the dipolar energy. We haven't tested the orbital moments against measurements.", "An element's sites are numbered as they come in the structure.", "The remaining notes are on the crystal's structure and ground state.", "Nearly all the compounds of Fr from which the hull is built are copies of like elements' compounds, so a missing competing phase is likelier than usual.", "In our tests on five chlorides and bromides, the gap in r²SCAN with a U was up to 1.5 eV too narrow.", "With spin–orbit coupling a gap in r²SCAN+U+rVV10 is usually too narrow, so it needn't be nearer the real one than the gap without.", "r²SCAN+U+rVV10 can choose the wrong magnetic order, or give one to a crystal that really has none."], "caution": "Some of these results are doubtful; see the notes after them.", "structure": {"cell": {"a": 9.636, "c": 15.607}, "sites": [["Fr", "4a", 0, 0, 0.25], ["Fr", "8h", 0.1563, 0.6563, 0], ["Mn", "4b", 0, 0.5, 0.25], ["Br", "4c", 0, 0, 0], ["Br", "16l", 0.1483, 0.6483, 0.3442]], "relaxed_in": "r²SCAN+U+rVV10 (U = 1.7 eV on Mn)", "starting_structure": "a guess, made by putting other elements into another crystal's structure, with its cell estimated from like compounds, by learned potentials and a fit to DFT's volumes"}, "values": {"anisotropy_constant_MJ_per_m3": -0.0017, "anisotropy_energy_meV_per_magnetic_atom": -0.0038, "easy_plane_at_right_angles_to": "c", "direction_is_clear_of_the_known_error": false, "spin_magnetisation_T": 0.16, "orbital_moments_μB": {"spins along c": {"Mn": 0.013}, "spins along a": {"Mn": 0.014}}}, "ground_state": {"method": "r²SCAN+U+rVV10", "program": "dft", "energy_above_hull_meV_per_atom": 16, "magnetic_order": "ferromagnetic", "kind_of_order_is_decided_in_this_method": false}, "notes_on_the_results": {"notes": ["Spin–orbit coupling is added to the collinear state by second variation. In r²SCAN the spin moments within atomic spheres are Mn 4.34, Br2 0.04 μB. This calculation leaves out the U, so its moments and gap differ from the ground state's. Without spin–orbit coupling, and on a rough k-mesh, the gap is about 3.8 eV.", "The spins come out lying in the plane at right angles to c. Along c they cost 0.0038 meV per magnetic atom more, so K = −0.0017 MJ/m³. K is less than semilocal functionals usually miss by in an insulator, so which direction is easier isn't settled.", "In meV per magnetic atom, the energy along a less that along c is made of +0.0004 from spin–orbit coupling in second variation and −0.0042 from the dipolar fields between the atoms (without a sample's shape). Half the change in each element's spin–orbit energy is Fr +0.0158, Mn +0.0084, Br −0.0229. That splits what two elements cause together equally between them, and would add up to the first part if second order were exact.", "Orbital moments are means over a site's atoms, projected on orthogonalised (Löwdin) atomic orbitals, in second variation, and positive where parallel to the atom's spin.", "The anisotropy field 2|K|/M would be 0.0263 T, but no field, magnetic hardness or energy product is given as a value, since K's sign isn't settled.", "The elements' parts nearly cancel, so second variation may be far off a self-consistent result.", "The dipolar part is summed over the spin density of the run without spin–orbit coupling. It leaves out each atom's field on itself, taking an atom to be all the points that lie nearest to it. With touching spheres as the atoms, it would be −0.0048 meV per magnetic atom, in place of −0.0042.", "In its projected form, r²SCAN sees the spin density only along the direction that is being tested, so a tilt of the spins away from that direction has no exchange field.", "By the DFT code's own check, second variation's spin–orbit part may be off even in sign, through terms of higher order in the coupling or too coarse a k-mesh.", "The finest k-mesh has 128 points, with a smearing of 0.05 eV. The directions are compared by their free energies at that smearing. The PAW data and the cutoff, of 528 eV, are the defaults of the DFT code.", "The remaining notes are on the crystal's structure and ground state.", "The magnetic order is undecided, since the lowest states are too close to rank with confidence.", "The gap depends on the order: in r²SCAN+U+rVV10 and on the same k-points, another state, with opposed spins and no net moment, has a gap that is 0.16 eV wider."]}, "run_times": {"this_property": ["r²SCAN single point (18 atoms, 16 k-points, spin-polarised): 13 s on 8 vCPUs (Intel Xeon).", "NumPy and SciPy, dipolar sum over the spin density: 26 s on 8 vCPUs (Intel Xeon).", "r²SCAN single point with force-theorem magnetic anisotropy, continued from the converged state, 2 runs (18 atoms, 16 k-points, spin-polarised): 30 s and 70 s (128-point k-mesh for the non-self-consistent bands) on 8 vCPUs (Intel Xeon).", "Together these used 19 vCPU-minutes."]}}